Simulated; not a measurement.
{"subject": "Diffusion of Zn along the coincidence interface of Cu(111) with Ta-terminated trigonal Ta2N(0001)", "series": ["Solutes and the host's own atoms diffusing along the coincidence interface of Cu(111) with Ta-terminated trigonal Ta2N(0001), in which the moving element changes", "Diffusion of Zn along interfaces of Cu (fcc), in which the liner or cap changes"], "method": "Plane-wave PAW r²SCAN, at a cutoff of 510 eV, with no spin–orbit coupling, zero-point energy, tunnelling or entropy. The periodic cell has 435 sites and one defect, 15.8 Å from its images. Its size is fixed, as are the atoms at its second interface, 14.7 Å away through the Cu and 9.8 Å on the other side. The perfect crystal's cell has 108 sites, and meshes that are about as dense. A learned potential proposed the defect's forms and the hops between them, some of several atoms at once, from 4.5 Å into the Cu, where heights are negative, to 1.0 Å beyond the interface. The guest wasn't tried on the sites of the Ta2N or inside that, where it may lie lower. An optimiser of ours then relaxed on r²SCAN's forces the forms that might be lowest, and the forms and saddles of the lowest routes, aiming at 0.03 eV/Å, on 2 k-points and with a Gaussian smearing of 0.25 eV. Those runs had no spin. It passed by those of the host's hops that the potential, corrected by the case's DFT results, put about 0.3 eV or more under their route's top. Hops in which atoms pass from site to site in a ring round the cell were left out. Each relaxed hop was traced from end to end, in steps that move no atom by more than about 1 Å, so a short one may have no points but its ends and its top. No frequencies were calculated. Each energy is a single point on 12 k-points, with a search for lower electronic states, extrapolated from a smearing of 0.15 eV. There the program solves a few k-points and interpolates to the rest, and the search's trials take a coarser mesh. The other methods are such single points on r²SCAN's deciding structures, on 12 k-points, scaled to their own volume of Cu: PBEsol (480 eV, lengths × 0.9964) and RPBE (480 eV, lengths × 1.0269). Lengths, charges and moments are r²SCAN's. A route is a chain of hops that carries Zn on without end, at least partly along the named direction, and its migration barrier is its highest point over that defect's lowest form. A guest and its vacancy or extra atom travel together, within about half the cell's width, so routes on which they part are left out. Each activation energy counts from the lowest state in its own cell, so where the interface binds the mover it can have a higher one than the crystal and still carry more. An activation energy adds the cost of forming that defect from the lowest state of Zn in the same cell, with the host's atoms taken from or given to the perfect crystal.", "known_errors": "In random cases without a gap, a second search, twice as hard and on another potential, changed the easiest direction's value by 0.03 eV on average (2% of the mean value), and by over 0.1 eV in 4 of 32, and the other direction's by 0.02 eV on average (1% of the mean value), and by over 0.1 eV in 3 of 32. In tests, mostly of metals' grain boundaries, a new search in a cell of about twice the area changed the easiest direction's value by 0.15 eV on average (8% of the mean value), and by over 0.1 eV in 7 of 12, and the other direction's by 0.13 eV on average (6% of the mean value), and by over 0.1 eV in 3 of 11. One ordered boundary or interface at 0 K isn't a real one, which is more disordered and has many routes.", "lab_check": "This sort missed its lab check, of activation energies along wires' interfaces. Differences between liners or caps were off by 0.39 eV, or 128% of their measured size. Real liners and caps are often amorphous, and ours are crystals.", "clean_interface": {"method": "r²SCAN", "surface_cells_of_wire_and_partner": [13, 9], "angle_between_their_shortest_lattice_vectors_deg": 13.9, "wire_strain_percent": 0, "partner_principal_strains_percent": [-1.2, -1.2], "wire_thickness_A": 14.7, "partner_thickness_A": 9.8, "wire_atoms_in_a_full_layer": 13, "wire_atoms_added_at_the_interface": 0, "wires_outer_layers": [{"atoms": 13, "spacing_from_the_partners_first_layer_A": 2.23}], "pairs_across_the_interface": {"Cu-N": {"shortest_A": 3.5}, "Cu-Ta": {"shortest_A": 2.48, "within_3.62_A": {"pairs_per_nm2": 51.4, "mean_A": 2.85}}}, "work_of_separation_J_m2": 3.96, "work_of_parting_one_layer_within_the_wire_J_m2": 2.92, "found_by": "learned potentials' searches over translations and the number of the wire's atoms, with the lowest forms relaxed in r²SCAN. The orientation and termination were chosen, and the interface was kept sharp."}, "doubts": ["This cell has three times the area of our usual one for this interface, in which a defect can join its own image, so other movers' values in that one aren't strictly comparable."], "in_the_perfect_crystal": [{"defect": "Zn on a site", "searched": {"PET-MAD": {"starts": 5, "forms": 1}, "r²SCAN": {"forms": 1}}, "forms": [{"form": "A", "Zn": {"neighbours_A": {"Cu": [2.54, 2.54, 2.54, 2.54, 2.54, 2.54, 2.54, 2.54, 2.54, 2.55, 2.55, 2.55]}, "next_atom_beyond_those_A": 3.58, "Voronoi_volume_A3": 11.6, "from_the_nearest_Cu_site_A": 0.0, "Bader_charge_e": 0.24}, "over_the_lowest_form_eV": {"r²SCAN": 0.0}}], "lowest_form_over_the_lowest_state_of_Zn_here_eV": {"r²SCAN": 0.0, "PBEsol": 0.0, "RPBE": 0.0}}, {"defect": "Zn in place of Cu, with one Cu vacancy", "searched": {"PET-MAD": {"starts": 20, "forms": 8, "paths": 21}, "r²SCAN": {"forms": 8, "paths": 2, "further_tops_looked_at": 9}}, "forms": [{"form": "A", "Zn": {"neighbours_A": {"Cu": [2.5, 2.51, 2.51, 2.51, 2.53, 2.53, 2.56, 2.56, 2.57, 2.57, 2.6]}, "next_atom_beyond_those_A": 3.5, "Voronoi_volume_A3": 12.6, "from_the_nearest_Cu_site_A": 0.07, "Bader_charge_e": 0.24}, "emptiest_Cu_site_before_it_was_emptied": {"neighbours_A": {"Cu": [2.53, 2.53, 2.53, 2.53, 2.53, 2.53, 2.53, 2.53, 2.53, 2.53, 2.53, 2.53]}, "next_atom_beyond_those_A": 3.58, "Voronoi_volume_A3": 11.4}, "nearest_atom_to_that_site_now_A": 2.46, "Zn_to_that_A": 2.46, "over_the_lowest_form_eV": {"r²SCAN": 0.0}}, {"form": "B", "Zn": {"neighbours_A": {"Cu": [2.54, 2.54, 2.54, 2.54, 2.54, 2.54, 2.55, 2.55, 2.55, 2.55, 2.55, 2.55]}, "next_atom_beyond_those_A": 3.58, "Voronoi_volume_A3": 11.7, "from_the_nearest_Cu_site_A": 0.0, "Bader_charge_e": 0.24}, "emptiest_Cu_site_before_it_was_emptied": {"neighbours_A": {"Cu": [2.53, 2.53, 2.53, 2.53, 2.53, 2.53, 2.53, 2.53, 2.53, 2.53, 2.53, 2.53]}, "next_atom_beyond_those_A": 3.58, "Voronoi_volume_A3": 11.4}, "nearest_atom_to_that_site_now_A": 2.49, "Zn_to_that_A": 7.58, "over_the_lowest_form_eV": {"r²SCAN": 0.06}}, {"form": "C", "Zn": {"neighbours_A": {"Cu": [2.53, 2.54, 2.54, 2.54, 2.54, 2.54, 2.55, 2.55, 2.55, 2.55, 2.55, 2.55]}, "next_atom_beyond_those_A": 3.57, "Voronoi_volume_A3": 11.7, "from_the_nearest_Cu_site_A": 0.01, "Bader_charge_e": 0.24}, "emptiest_Cu_site_before_it_was_emptied": {"neighbours_A": {"Cu": [2.53, 2.53, 2.53, 2.53, 2.53, 2.53, 2.53, 2.53, 2.53, 2.53, 2.53, 2.53]}, "next_atom_beyond_those_A": 3.58, "Voronoi_volume_A3": 11.4}, "nearest_atom_to_that_site_now_A": 2.49, "Zn_to_that_A": 4.37, "over_the_lowest_form_eV": {"r²SCAN": 0.07}}], "lowest_form_over_the_lowest_state_of_Zn_here_eV": {"r²SCAN": 1.09, "PBEsol": 1.19, "RPBE": 0.95}, "main_hops": [{"hop": 1, "between_forms": ["A", "A"], "atoms_that_move_A": [["Zn", 2.39]], "Zn_at_the_top": {"neighbours_A": {"Cu": [2.34, 2.35, 2.35, 2.35, 2.73, 2.73, 2.74, 2.74]}, "next_atom_beyond_those_A": 3.32, "Voronoi_volume_A3": 14.5, "Bader_charge_e": 0.32}, "top_over_its_two_ends_eV": {"r²SCAN": [0.59, 0.59]}, "top_over_the_lowest_form_eV": {"r²SCAN": 0.59}}, {"hop": 2, "between_forms": ["A", "C"], "atoms_that_move_A": [["Cu", 2.46]], "Cu_at_the_top": {"neighbours_A": {"Cu": [2.33, 2.34, 2.34, 2.34, 2.72, 2.72, 2.72, 2.72]}, "next_atom_beyond_those_A": 3.27, "Voronoi_volume_A3": 14.4, "Bader_charge_e": 0.08}, "top_over_its_two_ends_eV": {"r²SCAN": [0.81, 0.74]}, "top_over_the_lowest_form_eV": {"r²SCAN": 0.81}}], "lowest_route_in_any_direction": {"hops_in_a_repeat": 7, "repeat_A": 2.53, "highest_hop": 2, "migration_barrier_eV": {"r²SCAN": 0.81, "PBEsol": 0.83, "RPBE": 0.7}}}, {"defect": "Zn as an interstitial, or on a site beside an interstitial Cu atom", "not_calculated": "The learned potential put this defect's forms, and any routes that it found, over 1 eV above another's."}], "at_the_interface": [{"defect": "Zn on a site", "searched": {"PET-MAD": {"starts": 26, "forms": 10}, "r²SCAN": {"forms": 9}}, "forms": [{"form": "A", "Zn": {"height_A": -3.12, "neighbours_A": {"Cu": [2.55, 2.55, 2.55, 2.57, 2.57, 2.57, 2.57, 2.57, 2.57, 2.59, 2.59, 2.59]}, "next_atom_beyond_those_A": 3.51, "Voronoi_volume_A3": 12.0, "from_the_nearest_Cu_site_A": 0.02, "Bader_charge_e": 0.24}, "over_the_lowest_form_eV": {"r²SCAN": 0.0}}, {"form": "B", "Zn": {"height_A": -3.13, "neighbours_A": {"Cu": [2.46, 2.52, 2.52, 2.53, 2.55, 2.56, 2.58, 2.59, 2.6, 2.62, 2.63, 2.69]}, "next_atom_beyond_those_A": 3.2, "Voronoi_volume_A3": 12.0, "from_the_nearest_Cu_site_A": 0.03, "Bader_charge_e": 0.23}, "over_the_lowest_form_eV": {"r²SCAN": 0.03}}, {"form": "C", "Zn": {"height_A": -3.19, "neighbours_A": {"Cu": [2.48, 2.5, 2.5, 2.52, 2.53, 2.53, 2.55, 2.56, 2.57, 2.57, 2.61, 2.67]}, "next_atom_beyond_those_A": 3.55, "Voronoi_volume_A3": 11.7, "from_the_nearest_Cu_site_A": 0.01, "Bader_charge_e": 0.23}, "over_the_lowest_form_eV": {"r²SCAN": 0.04}}], "lowest_form_over_the_lowest_state_of_Zn_here_eV": {"r²SCAN": 0.0, "PBEsol": 0.0, "RPBE": 0.0}}, {"defect": "Zn in place of Cu, with one Cu vacancy", "searched": {"PET-MAD": {"starts": 270, "forms": 234, "paths": 362}, "r²SCAN": {"forms": 27, "paths": 14, "further_tops_looked_at": 2}}, "forms": [{"form": "A", "Zn": {"height_A": -3.14, "neighbours_A": {"Cu": [2.45, 2.47, 2.48, 2.49, 2.54, 2.55, 2.56, 2.57, 2.59, 2.6, 2.61]}, "next_atom_beyond_those_A": 3.19, "Voronoi_volume_A3": 12.3, "from_the_nearest_Cu_site_A": 0.2, "Bader_charge_e": 0.23}, "emptiest_Cu_site_before_it_was_emptied": {"height_A": -1.46, "neighbours_A": {"Cu": [2.38, 2.38, 2.38, 2.46, 2.46, 2.46, 2.48, 2.48, 2.48], "Ta": [2.48]}, "next_atom_beyond_those_A": 3.43, "Voronoi_volume_A3": 11.2}, "nearest_atom_to_that_site_now_A": 2.19, "Zn_to_that_A": 2.19, "over_the_lowest_form_eV": {"r²SCAN": 0.0}}, {"form": "B", "Zn": {"height_A": -3.11, "neighbours_A": {"Cu": [2.55, 2.55, 2.56, 2.56, 2.56, 2.57, 2.57, 2.57, 2.58, 2.59, 2.59, 2.59]}, "next_atom_beyond_those_A": 3.48, "Voronoi_volume_A3": 12.0, "from_the_nearest_Cu_site_A": 0.03, "Bader_charge_e": 0.23}, "emptiest_Cu_site_before_it_was_emptied": {"height_A": -1.46, "neighbours_A": {"Cu": [2.38, 2.38, 2.38, 2.46, 2.46, 2.46, 2.48, 2.48, 2.48], "Ta": [2.48]}, "next_atom_beyond_those_A": 3.43, "Voronoi_volume_A3": 11.2}, "nearest_atom_to_that_site_now_A": 2.22, "Zn_to_that_A": 5.51, "over_the_lowest_form_eV": {"r²SCAN": 0.01}}, {"form": "C", "Zn": {"height_A": -1.15, "neighbours_A": {"Cu": [2.39, 2.41, 2.42, 2.52, 2.54, 2.66, 2.74], "Ta": [2.65, 2.88]}, "next_atom_beyond_those_A": 3.05, "Voronoi_volume_A3": 13.7, "from_the_nearest_Cu_site_A": 0.19, "Bader_charge_e": -0.06}, "emptiest_Cu_site_before_it_was_emptied": {"height_A": -1.46, "neighbours_A": {"Cu": [2.38, 2.38, 2.38, 2.46, 2.46, 2.46, 2.48, 2.48, 2.48], "Ta": [2.48]}, "next_atom_beyond_those_A": 3.43, "Voronoi_volume_A3": 11.2}, "nearest_atom_to_that_site_now_A": 2.22, "Zn_to_that_A": 2.28, "over_the_lowest_form_eV": {"r²SCAN": 0.03}}, {"form": "D", "Zn": {"height_A": -1.09, "neighbours_A": {"Cu": [2.39, 2.46, 2.49, 2.51, 2.54, 2.57, 2.67, 2.69, 3.09], "Ta": [2.71, 2.84, 2.97]}, "next_atom_beyond_those_A": 3.47, "Voronoi_volume_A3": 12.9, "from_the_nearest_Cu_site_A": 0.1, "Bader_charge_e": -0.03}, "emptiest_Cu_site_before_it_was_emptied": {"height_A": -1.46, "neighbours_A": {"Cu": [2.38, 2.38, 2.38, 2.46, 2.46, 2.46, 2.48, 2.48, 2.48], "Ta": [2.48]}, "next_atom_beyond_those_A": 3.43, "Voronoi_volume_A3": 11.2}, "nearest_atom_to_that_site_now_A": 2.23, "Zn_to_that_A": 4.83, "over_the_lowest_form_eV": {"r²SCAN": 0.05}}, {"form": "E", "Zn": {"height_A": -1.15, "neighbours_A": {"Cu": [2.41, 2.43, 2.46, 2.5, 2.53, 2.54, 2.65, 2.67, 2.99], "Ta": [2.64, 2.9]}, "next_atom_beyond_those_A": 3.17, "Voronoi_volume_A3": 12.8, "from_the_nearest_Cu_site_A": 0.12, "Bader_charge_e": -0.0}, "emptiest_Cu_site_before_it_was_emptied": {"height_A": -1.1, "neighbours_A": {"Cu": [2.42, 2.44, 2.44, 2.46, 2.46, 2.52, 2.67, 2.71, 3.0], "Ta": [2.56, 2.87]}, "next_atom_beyond_those_A": 3.23, "Voronoi_volume_A3": 12.6}, "nearest_atom_to_that_site_now_A": 2.18, "Zn_to_that_A": 5.03, "over_the_lowest_form_eV": {"r²SCAN": 0.89}}, {"form": "F", "Zn": {"height_A": -1.13, "neighbours_A": {"Cu": [2.39, 2.41, 2.49, 2.54, 2.67, 2.67, 2.69, 2.84], "Ta": [2.62, 2.93]}, "next_atom_beyond_those_A": 3.18, "Voronoi_volume_A3": 14.3, "from_the_nearest_Cu_site_A": 0.4, "Bader_charge_e": 0.04}, "emptiest_Cu_site_before_it_was_emptied": {"height_A": -1.04, "neighbours_A": {"Cu": [2.39, 2.44, 2.51, 2.52, 2.55, 2.55, 2.57, 2.67, 3.0], "Ta": [2.64, 2.76, 2.98]}, "next_atom_beyond_those_A": 3.5, "Voronoi_volume_A3": 12.6}, "nearest_atom_to_that_site_now_A": 2.05, "Zn_to_that_A": 2.14, "over_the_lowest_form_eV": {"r²SCAN": 1.15}}, {"form": "G", "Zn": {"height_A": -1.14, "neighbours_A": {"Cu": [2.41, 2.42, 2.45, 2.46, 2.49, 2.52, 2.66, 2.68], "Ta": [2.64, 2.9]}, "next_atom_beyond_those_A": 3.03, "Voronoi_volume_A3": 12.7, "from_the_nearest_Cu_site_A": 0.1, "Bader_charge_e": -0.0}, "emptiest_Cu_site_before_it_was_emptied": {"height_A": -1.04, "neighbours_A": {"Cu": [2.39, 2.44, 2.51, 2.52, 2.55, 2.55, 2.57, 2.67, 3.0], "Ta": [2.64, 2.76, 2.98]}, "next_atom_beyond_those_A": 3.5, "Voronoi_volume_A3": 12.6}, "nearest_atom_to_that_site_now_A": 2.04, "Zn_to_that_A": 4.42, "over_the_lowest_form_eV": {"r²SCAN": 1.29}}], "lowest_form_over_the_lowest_state_of_Zn_here_eV": {"r²SCAN": 0.2, "PBEsol": 0.3}, "main_hops": [{"hop": 1, "between_forms": ["F", "D"], "atoms_that_move_A": [["Cu", 2.06], ["Zn", 2.06]], "Zn_at_the_top": {"height_A": -1.14, "neighbours_A": {"Cu": [2.36, 2.43, 2.47, 2.57, 2.59, 2.66], "Ta": [2.61]}, "next_atom_beyond_those_A": 2.97, "Voronoi_volume_A3": 14.4, "Bader_charge_e": 0.04}, "top_over_its_two_ends_eV": {"r²SCAN": [0.02, 1.11]}, "top_over_the_lowest_form_eV": {"r²SCAN": 1.17}}, {"hop": 2, "between_forms": ["F", "one that isn't listed"], "atoms_that_move_A": [["Cu", 1.77]], "Cu_at_the_top": {"height_A": -0.99, "neighbours_A": {"Cu": [2.42, 2.48, 2.6, 2.77, 2.79, 2.88], "Zn": [2.48], "Ta": [2.62, 2.72]}, "next_atom_beyond_those_A": 3.19, "Voronoi_volume_A3": 15.1, "Bader_charge_e": -0.22}, "top_over_the_lowest_form_eV": {"r²SCAN": 1.3}}, {"hop": 3, "between_forms": ["D", "one that isn't listed"], "atoms_that_move_A": [["Cu", 2.22], ["Cu", 2.19]], "Cu_at_the_top": {"height_A": -0.99, "neighbours_A": {"Cu": [2.36, 2.47, 2.71, 2.89], "Zn": [2.39], "Ta": [2.62, 2.67]}, "next_atom_beyond_those_A": 2.97, "Voronoi_volume_A3": 15.1, "Bader_charge_e": -0.27}, "top_over_the_lowest_form_eV": {"r²SCAN": 1.31}}, {"hop": 4, "between_forms": ["G", "one that isn't listed"], "atoms_that_move_A": [["Cu", 2.22], ["Cu", 2.12]], "Cu_at_the_top": {"height_A": -1.1, "neighbours_A": {"Cu": [2.34, 2.44, 2.48, 2.51, 2.56, 2.57], "Ta": [2.54]}, "next_atom_beyond_those_A": 2.95, "Voronoi_volume_A3": 14.0, "Bader_charge_e": -0.19}, "top_over_the_lowest_form_eV": {"r²SCAN": 1.34}}, {"hop": 5, "between_forms": ["G", "E"], "atoms_that_move_A": [["Cu", 1.96]], "Cu_at_the_top": {"height_A": -0.98, "neighbours_A": {"Cu": [2.37, 2.37, 2.45, 2.83, 2.94], "Ta": [2.64, 2.66, 2.95]}, "next_atom_beyond_those_A": 2.96, "Voronoi_volume_A3": 15.1, "Bader_charge_e": -0.23}, "top_over_its_two_ends_eV": {"r²SCAN": [0.05, 0.45]}, "top_over_the_lowest_form_eV": {"r²SCAN": 1.34}}], "lowest_route_along_[-101]": {"hops_in_a_repeat": 21, "repeat_A": {"[-101]": 8.85, "[1-21]": 2.19}, "highest_hop": 5, "migration_barrier_eV": {"r²SCAN": 1.34, "PBEsol": 1.32, "RPBE": 1.09}}, "lowest_route_along_[1-21]": {"hops_in_a_repeat": 21, "repeat_A": {"[-101]": 8.85, "[1-21]": 2.19}, "highest_hop": 5, "migration_barrier_eV": {"r²SCAN": 1.34, "PBEsol": 1.32, "RPBE": 1.09}}}, {"defect": "Zn as an interstitial, or on a site beside an interstitial Cu atom", "not_calculated": "The learned potential put this defect's forms, and any routes that it found, over 1 eV above another's."}], "result": {"in the perfect crystal": {"carried_in_r²SCAN_by": "Zn in place of Cu, with one Cu vacancy", "activation_energy_eV": {"r²SCAN": 1.91, "PBEsol": 2.01, "RPBE": 1.64}}, "along [-101]": {"carried_in_r²SCAN_by": "Zn in place of Cu, with one Cu vacancy", "activation_energy_eV": {"r²SCAN": 1.54, "PBEsol": 1.62, "RPBE": 1.38}}, "along [1-21]": {"carried_in_r²SCAN_by": "Zn in place of Cu, with one Cu vacancy", "activation_energy_eV": {"r²SCAN": 1.54, "PBEsol": 1.62, "RPBE": 1.38}}, "segregation_energy_eV_negative_if_bound": {"r²SCAN": -0.05, "PBEsol": -0.05, "RPBE": -0.04}, "easiest_top_over_the_lowest_state_in_the_perfect_crystal_eV": {"r²SCAN": 1.49, "PBEsol": 1.57, "RPBE": 1.34}, "easiest_direction_less_the_perfect_crystal_eV": {"r²SCAN": -0.36, "PBEsol": -0.39, "RPBE": -0.27}, "agreement": "The methods agree on the sign. In r²SCAN, PBEsol and RPBE the activation energy is lower along the interface. They span 0.12 eV, or 31% of the largest.", "with_the_segregation_energy_counted": {"about": "That difference plus the segregation energy is the change in the activation energy of the flux of Zn, while it's dilute and in equilibrium with the perfect crystal. A strongly bound one soon fills its sites, and then gains less.", "easiest_direction_less_the_perfect_crystal_eV": {"r²SCAN": -0.41, "PBEsol": -0.44, "RPBE": -0.3}, "agreement": "The methods agree on the sign. In r²SCAN, PBEsol and RPBE that flux has a lower activation energy along the interface. They span 0.14 eV, or 32% of the largest."}, "log10_rates": {"about": "The common logarithm of (kT/h) exp(−E/kT), per second, with that activation energy as E. The prefactor is assumed, and entropies and correlation are left out, so it may be off by a few powers of ten.", "at_100_C": {"easiest direction": {"r²SCAN": -7.9, "PBEsol": -9.0, "RPBE": -5.7, "spread": 3.3}, "perfect crystal": {"r²SCAN": -12.9, "PBEsol": -14.3, "RPBE": -9.3, "spread": 5.0}}, "at_400_C": {"easiest direction": {"r²SCAN": 1.6, "PBEsol": 1.0, "RPBE": 2.8, "spread": 1.8}, "perfect crystal": {"r²SCAN": -1.2, "PBEsol": -1.9, "RPBE": 0.9, "spread": 2.8}}}}, "structures": {"of": "Zn in place of Cu, with one Cu vacancy, at the interface, relaxed in r²SCAN", "cell_A": [[11.3773, 10.9478, 0.0], [-15.1698, 4.3791, 0.0], [0.0, 0.0, 24.4581]], "interface_at_z_A": 12.23, "symbols": "N N N N N N N N N Ta Ta Ta Ta Ta Ta Ta Ta Ta N N N N N N N N N Ta Ta Ta Ta Ta Ta Ta Ta Ta N N N N N N N N N Ta Ta Ta Ta Ta Ta Ta Ta Ta Cu Cu Cu Cu Cu Cu Cu Cu Cu Cu Cu Cu Cu Cu Cu Cu Cu Cu Cu Cu Cu Cu Cu Cu Cu Cu Cu Cu Cu Cu Cu Cu Cu Cu Cu Cu Cu Cu Cu Ta Ta Ta Ta Ta Ta Ta Ta Ta N N N N N N N N N Ta Ta Ta Ta Ta Ta Ta Ta Ta Ta Ta Ta Ta Ta Ta Ta Ta Ta Ta Ta Ta Ta Ta Ta Ta Ta Ta N N N N N N N N N Ta Ta Ta Ta Ta Ta Ta Ta Ta Ta Ta Ta Ta Ta Ta Ta Ta Ta Ta Ta Ta Ta Ta Ta Ta Ta Ta N N N N N N N N N Ta Ta Ta Ta Ta Ta Ta Ta Ta Ta Ta Ta Ta Ta Ta Ta Ta Ta Cu Cu Cu Cu Cu Cu Cu Cu Cu Cu Cu Cu Cu Cu Cu Cu Cu Cu Cu Cu Cu Cu Cu Cu Cu Cu Cu Cu Cu Cu Cu Cu Cu Cu Cu Cu Cu Cu Cu Cu Cu Cu Cu Cu Cu Cu Cu Cu Cu Cu Cu Cu Cu Cu Cu Cu Cu Cu Cu Cu Cu Cu Cu Cu Cu Cu Cu Cu Cu Cu Cu Cu Cu Cu Cu Cu Cu Cu Cu Cu Cu Cu Cu Cu Cu Cu Cu Cu Cu Cu Cu Cu Cu Cu Cu Cu Cu Cu Cu Cu Cu Cu Cu Cu Cu Cu Cu Cu Cu Cu Cu Cu Cu Cu Cu Cu Cu Cu Cu Cu Cu Cu Cu Cu Cu Cu Cu Cu Cu Cu Cu Cu Cu Cu Cu Cu Cu Cu Cu Cu Cu Cu Cu Cu Cu Cu Cu Cu Cu Cu Cu Cu Cu Cu Cu Cu Cu Cu Cu Cu Cu Cu Cu Cu Cu Cu Cu Cu Cu Cu Cu Cu Cu Cu Cu Cu Cu Cu Cu Cu Cu Cu Cu Cu Cu Cu Cu Cu Cu Cu Cu Cu Cu Cu Cu Cu Cu Cu Cu Cu Cu Cu Cu Cu Cu Cu Cu Cu Cu Cu Cu Cu Cu Cu Cu Cu Cu Cu Cu Cu Cu Cu Cu Cu Cu Cu Cu Cu Cu Cu Cu Cu Zn", "lowest_form_A": [[1.26, 7.54, 19.55], [5.49, 3.16, 19.59], [-1.69, 6.8, 19.56], [3.37, 5.35, 19.55], [2.53, 2.43, 19.56], [-4.65, 6.08, 19.56], [0.41, 4.61, 19.55], [-0.44, 1.72, 19.59], [-2.54, 3.87, 19.59], [0.0, 6.32, 20.85], [4.21, 1.93, 20.85], [-2.97, 5.6, 20.85], [2.1, 4.14, 20.85], [1.27, 1.22, 20.85], [2.94, 7.04, 20.85], [-0.84, 3.46, 20.9], [7.21, 2.64, 20.9], [5.0, 4.84, 20.9], [-5.07, 14.11, 19.55], [-0.83, 9.73, 19.59], [-8.01, 13.37, 19.56], [-2.95, 11.92, 19.55], [-3.79, 9.0, 19.56], [-10.97, 12.65, 19.56], [-5.91, 11.18, 19.55], [-6.76, 8.29, 19.59], [-8.87, 10.44, 19.59], [-6.32, 12.89, 20.85], [-2.11, 8.5, 20.85], [-9.29, 12.17, 20.85], [-4.23, 10.71, 20.85], [-5.05, 7.79, 20.85], [-3.38, 13.61, 20.85], [-7.16, 10.03, 20.9], [0.88, 9.21, 20.9], [-1.32, 11.41, 20.9], [3.78, 16.3, 19.55], [8.02, 11.92, 19.59], [0.84, 15.56, 19.56], [5.9, 14.11, 19.55], [5.06, 11.19, 19.56], [-2.12, 14.84, 19.56], [2.94, 13.37, 19.55], [2.09, 10.48, 19.59], [-0.02, 12.63, 19.59], [2.53, 15.08, 20.85], [6.74, 10.69, 20.85], [-0.44, 14.36, 20.85], [4.62, 12.9, 20.85], [3.8, 9.98, 20.85], [5.47, 15.8, 20.85], [1.68, 12.22, 20.9], [9.73, 11.4, 20.9], [7.53, 13.6, 20.9], [5.65, 5.27, 23.28], [-4.49, 5.15, 23.07], [0.28, 0.52, 23.12], [-0.79, 2.68, 23.28], [-1.87, 5.09, 23.12], [-3.38, 7.3, 23.03], [1.64, 2.77, 23.07], [0.53, 4.94, 23.03], [-0.96, 7.4, 23.07], [4.1, 3.13, 23.12], [3.03, 5.29, 23.03], [1.48, 7.28, 23.03], [6.5, 2.99, 23.28], [-0.67, 11.84, 23.28], [-10.81, 11.72, 23.07], [-6.04, 7.09, 23.12], [-7.12, 9.25, 23.28], [-8.19, 11.66, 23.12], [-9.7, 13.86, 23.03], [-4.68, 9.33, 23.07], [-5.79, 11.51, 23.03], [-7.28, 13.97, 23.07], [-2.22, 9.7, 23.12], [-3.29, 11.86, 23.03], [-4.84, 13.85, 23.03], [0.18, 9.56, 23.28], [8.18, 14.03, 23.28], [-1.96, 13.91, 23.07], [2.81, 9.28, 23.12], [1.73, 11.44, 23.28], [0.66, 13.85, 23.12], [-0.85, 16.05, 23.03], [4.17, 11.52, 23.07], [3.06, 13.7, 23.03], [1.57, 16.16, 23.07], [6.62, 11.89, 23.12], [5.56, 14.05, 23.03], [4.01, 16.04, 23.03], [9.03, 11.75, 23.28], [5.92, 1.47, 13.34], [3.76, 3.66, 13.35], [-3.37, 7.29, 13.25], [1.69, 5.83, 13.4], [0.83, 2.92, 13.32], [2.52, 8.72, 13.35], [-1.22, 5.11, 13.34], [6.74, 4.37, 13.38], [4.64, 6.53, 13.36], [1.27, 7.54, 14.68], [5.46, 3.15, 14.64], [-1.69, 6.81, 14.62], [3.38, 5.35, 14.68], [2.53, 2.38, 14.59], [-4.62, 6.08, 14.63], [0.43, 4.61, 14.67], [-0.4, 1.69, 14.64], [-2.51, 3.9, 14.65], [-0.0, 6.32, 15.93], [4.21, 1.94, 15.91], [-2.94, 5.59, 15.91], [2.11, 4.12, 15.93], [1.28, 1.21, 15.9], [2.96, 7.05, 15.94], [-0.84, 3.4, 15.93], [7.16, 2.67, 15.93], [5.06, 4.86, 15.94], [5.89, 1.46, 18.28], [3.79, 3.64, 18.29], [-3.38, 7.3, 18.28], [1.68, 5.83, 18.28], [0.83, 2.91, 18.28], [8.85, 2.19, 18.29], [-1.27, 5.1, 18.29], [6.74, 4.38, 18.31], [4.64, 6.56, 18.29], [-0.39, 8.04, 13.36], [-2.55, 10.25, 13.34], [-9.69, 13.86, 13.26], [-4.63, 12.41, 13.4], [-5.5, 9.5, 13.36], [-3.79, 15.29, 13.34], [-7.54, 11.68, 13.35], [0.42, 10.95, 13.38], [-1.68, 13.11, 13.33], [-5.05, 14.11, 14.68], [-0.86, 9.73, 14.65], [-8.01, 13.39, 14.63], [-2.94, 11.92, 14.67], [-3.79, 8.98, 14.62], [-10.94, 12.65, 14.63], [-5.89, 11.18, 14.68], [-6.73, 8.25, 14.65], [-8.83, 10.47, 14.65], [-6.32, 12.89, 15.93], [-2.11, 8.51, 15.91], [-9.26, 12.16, 15.92], [-4.21, 10.7, 15.93], [-5.05, 7.78, 15.91], [-3.36, 13.62, 15.93], [-7.16, 9.97, 15.94], [0.84, 9.24, 15.94], [-1.26, 11.43, 15.93], [-0.43, 8.03, 18.28], [-2.53, 10.21, 18.29], [-9.7, 13.86, 18.28], [-4.64, 12.4, 18.28], [-5.49, 9.48, 18.28], [2.52, 8.76, 18.29], [-7.6, 11.67, 18.29], [0.42, 10.94, 18.31], [-1.68, 13.13, 18.29], [8.46, 10.24, 13.36], [6.29, 12.43, 13.35], [-0.84, 16.05, 13.12], [4.21, 14.59, 13.4], [3.34, 11.69, 13.35], [5.05, 17.47, 13.34], [1.3, 13.88, 13.34], [9.28, 13.13, 13.38], [7.17, 15.29, 13.36], [3.8, 16.3, 14.68], [8.0, 11.92, 14.65], [0.81, 15.58, 14.59], [5.91, 14.11, 14.68], [5.06, 11.17, 14.63], [-2.07, 14.86, 14.59], [2.95, 13.37, 14.68], [2.12, 10.44, 14.65], [0.01, 12.66, 14.64], [2.52, 15.08, 15.93], [6.74, 10.7, 15.92], [-0.42, 14.36, 15.9], [4.64, 12.88, 15.94], [3.8, 9.97, 15.92], [5.49, 15.81, 15.94], [1.68, 12.16, 15.93], [9.7, 11.43, 15.93], [7.59, 13.62, 15.94], [8.42, 10.22, 18.29], [6.32, 12.4, 18.29], [-0.85, 16.05, 18.28], [4.21, 14.59, 18.28], [3.36, 11.67, 18.28], [11.37, 10.95, 18.28], [1.25, 13.86, 18.28], [9.26, 13.13, 18.31], [7.16, 15.32, 18.29], [6.73, 4.37, 0.89], [-3.35, 4.44, 0.81], [-4.64, 6.58, 0.72], [0.46, 2.14, 0.82], [-0.8, 4.33, 0.76], [-2.12, 6.56, 0.72], [2.96, 2.18, 0.73], [1.73, 4.36, 0.69], [0.38, 6.53, 0.68], [5.41, 2.17, 0.82], [4.23, 4.43, 0.77], [2.93, 6.62, 0.68], [7.94, 2.17, 0.76], [-0.83, 1.44, 2.86], [-2.1, 3.66, 2.86], [-3.38, 5.85, 2.83], [1.7, 1.45, 2.85], [0.44, 3.65, 2.83], [-0.85, 5.83, 2.8], [4.2, 1.44, 2.85], [2.95, 3.64, 2.82], [1.68, 5.84, 2.78], [0.41, 8.01, 2.82], [5.45, 3.63, 2.86], [4.19, 5.84, 2.82], [2.94, 8.03, 2.8], [-2.1, 5.1, 4.89], [-3.37, 7.29, 4.89], [1.68, 2.92, 4.91], [0.42, 5.11, 4.89], [-0.84, 7.3, 4.89], [4.2, 2.91, 4.92], [2.94, 5.11, 4.9], [1.68, 7.29, 4.89], [6.74, 2.91, 4.9], [5.47, 5.1, 4.89], [-4.64, 5.1, 4.89], [0.43, 0.72, 4.92], [-0.83, 2.92, 4.9], [-0.82, 4.35, 6.97], [-2.09, 6.54, 6.92], [2.94, 2.2, 6.98], [1.68, 4.38, 7.0], [0.42, 6.56, 6.99], [5.47, 2.19, 6.98], [4.21, 4.39, 6.97], [2.94, 6.57, 6.99], [7.97, 2.18, 6.97], [6.73, 4.37, 6.96], [-3.36, 4.35, 6.94], [-4.66, 6.56, 6.92], [0.42, 2.18, 6.98], [0.48, 3.58, 9.11], [-0.85, 5.72, 9.03], [3.03, 3.69, 9.06], [1.68, 5.83, 9.1], [0.38, 8.0, 9.09], [5.51, 3.66, 9.05], [4.22, 5.89, 9.09], [2.88, 8.09, 9.03], [-0.86, 1.47, 9.04], [-2.13, 3.61, 9.03], [-3.41, 5.81, 8.91], [1.7, 1.45, 9.04], [2.21, 2.84, 11.16], [0.56, 4.91, 11.2], [-0.94, 6.87, 11.14], [4.62, 2.65, 11.16], [3.04, 5.19, 11.2], [1.55, 7.27, 11.2], [6.99, 2.95, 11.17], [5.42, 5.0, 11.17], [-4.93, 5.41, 11.14], [0.48, 1.18, 11.13], [-0.98, 3.08, 11.16], [-2.54, 5.0, 11.11], [-3.36, 7.3, 10.77], [0.41, 10.95, 0.89], [-9.68, 11.01, 0.81], [-10.96, 13.15, 0.72], [-5.86, 8.7, 0.81], [-7.13, 10.89, 0.76], [-8.45, 13.12, 0.72], [-3.37, 8.75, 0.72], [-4.59, 10.93, 0.68], [-5.94, 13.09, 0.68], [-0.92, 8.74, 0.81], [-2.09, 11.01, 0.76], [-3.39, 13.19, 0.69], [1.62, 8.74, 0.76], [-7.16, 8.01, 2.86], [-8.44, 10.22, 2.85], [-9.7, 12.42, 2.83], [-4.63, 8.02, 2.84], [-5.89, 10.22, 2.82], [-7.17, 12.4, 2.8], [-2.12, 8.01, 2.83], [-3.38, 10.21, 2.8], [-4.64, 12.4, 2.78], [-5.9, 14.57, 2.82], [-0.86, 10.21, 2.86], [-2.12, 12.42, 2.83], [-3.37, 14.6, 2.82], [-8.43, 11.67, 4.88], [-9.69, 13.86, 4.89], [-4.64, 9.49, 4.89], [-5.9, 11.68, 4.89], [-7.16, 13.86, 4.88], [-2.11, 9.49, 4.89], [-3.38, 11.67, 4.9], [-4.63, 13.85, 4.9], [0.42, 9.49, 4.89], [-0.85, 11.68, 4.9], [-10.97, 11.66, 4.89], [-5.91, 7.29, 4.89], [-7.17, 9.48, 4.89], [-7.15, 10.92, 6.96], [-8.41, 13.12, 6.92], [-3.36, 8.77, 6.92], [-4.63, 10.94, 6.99], [-5.9, 13.12, 6.99], [-0.82, 8.77, 6.93], [-2.09, 10.97, 6.97], [-3.38, 13.13, 7.0], [1.67, 8.76, 6.96], [0.43, 10.95, 6.96], [-9.69, 10.92, 6.94], [-10.98, 13.13, 6.92], [-5.92, 8.76, 6.94], [-5.84, 10.18, 9.09], [-7.18, 12.3, 9.03], [-2.06, 8.0, 8.9], [-3.26, 10.26, 9.04], [-4.63, 12.4, 9.1], [-5.94, 14.56, 9.09], [-0.8, 10.2, 9.03], [-2.08, 12.48, 9.11], [-3.44, 14.64, 9.05], [-7.17, 8.06, 9.03], [-8.44, 10.19, 9.03], [-9.73, 12.38, 8.9], [-4.62, 8.08, 8.91], [-4.21, 9.6, 11.14], [-5.8, 11.56, 11.2], [-7.26, 13.51, 11.12], [-1.78, 9.16, 11.11], [-3.26, 11.87, 11.21], [-4.75, 13.89, 11.2], [0.62, 9.46, 11.18], [-0.91, 11.47, 11.17], [-11.21, 11.94, 11.12], [-5.76, 7.72, 11.11], [-7.23, 9.65, 11.18], [-8.8, 11.59, 11.1], [-9.68, 13.86, 10.77], [9.27, 13.13, 0.89], [-0.83, 13.2, 0.82], [-2.11, 15.34, 0.73], [2.99, 10.9, 0.81], [1.72, 13.09, 0.77], [0.4, 15.32, 0.73], [5.48, 10.94, 0.72], [4.26, 13.12, 0.68], [2.9, 15.28, 0.69], [7.94, 10.93, 0.81], [6.76, 13.19, 0.76], [5.46, 15.38, 0.69], [10.47, 10.93, 0.76], [1.69, 10.21, 2.85], [0.42, 12.42, 2.86], [-0.85, 14.61, 2.85], [4.23, 10.21, 2.83], [2.96, 12.41, 2.82], [1.68, 14.59, 2.82], [6.73, 10.2, 2.83], [5.48, 12.4, 2.8], [4.21, 14.59, 2.78], [2.94, 16.76, 2.83], [7.99, 12.39, 2.85], [6.73, 14.6, 2.82], [5.47, 16.78, 2.8], [0.42, 13.87, 4.92], [-0.84, 16.05, 4.93], [4.21, 11.68, 4.88], [2.96, 13.87, 4.9], [1.69, 16.05, 4.92], [6.74, 11.68, 4.89], [5.47, 13.86, 4.89], [4.22, 16.04, 4.9], [9.28, 11.67, 4.89], [8.01, 13.86, 4.89], [-2.11, 13.86, 4.92], [2.95, 9.48, 4.88], [1.69, 11.68, 4.89], [1.7, 13.12, 6.98], [0.43, 15.32, 6.99], [5.49, 10.96, 6.92], [4.22, 13.14, 6.99], [2.95, 15.32, 7.0], [8.03, 10.95, 6.93], [6.76, 13.15, 6.96], [5.48, 15.32, 7.0], [10.52, 10.93, 6.98], [9.28, 13.13, 6.96], [-0.83, 13.14, 6.98], [-2.12, 15.31, 6.98], [2.94, 10.95, 6.94], [3.0, 12.37, 9.09], [1.68, 14.49, 9.06], [6.79, 10.19, 8.9], [5.58, 12.44, 9.03], [4.22, 14.6, 9.1], [2.87, 16.76, 9.12], [8.04, 12.39, 9.03], [6.75, 14.65, 9.09], [5.39, 16.85, 9.04], [1.68, 10.24, 9.03], [0.41, 12.38, 9.04], [-0.88, 14.61, 9.04], [4.22, 10.26, 8.9], [4.59, 11.76, 11.13], [3.0, 13.73, 11.2], [1.42, 15.64, 11.17], [7.01, 11.39, 11.1], [5.54, 14.0, 11.2], [4.0, 16.04, 11.21], [9.41, 11.67, 11.17], [7.91, 13.71, 11.18], [-2.3, 14.32, 11.15], [3.07, 9.85, 11.1], [1.62, 11.78, 11.17], [0.01, 13.69, 11.13], [4.18, 1.42, 9.09]], "top_of_the_easiest_route_A": [[1.26, 7.54, 19.55], [5.49, 3.16, 19.59], [-1.69, 6.8, 19.56], [3.37, 5.35, 19.55], [2.53, 2.43, 19.56], [-4.65, 6.08, 19.56], [0.41, 4.61, 19.55], [-0.44, 1.72, 19.59], [-2.54, 3.87, 19.59], [0.0, 6.32, 20.85], [4.21, 1.93, 20.85], [-2.97, 5.6, 20.85], [2.1, 4.14, 20.85], [1.27, 1.22, 20.85], [2.94, 7.04, 20.85], [-0.84, 3.46, 20.9], [7.21, 2.64, 20.9], [5.0, 4.84, 20.9], [-5.07, 14.11, 19.55], [-0.83, 9.73, 19.59], [-8.01, 13.37, 19.56], [-2.95, 11.92, 19.55], [-3.79, 9.0, 19.56], [-10.97, 12.65, 19.56], [-5.91, 11.18, 19.55], [-6.76, 8.29, 19.59], [-8.87, 10.44, 19.59], [-6.32, 12.89, 20.85], [-2.11, 8.5, 20.85], [-9.29, 12.17, 20.85], [-4.23, 10.71, 20.85], [-5.05, 7.79, 20.85], [-3.38, 13.61, 20.85], [-7.16, 10.03, 20.9], [0.88, 9.21, 20.9], [-1.32, 11.41, 20.9], [3.78, 16.3, 19.55], [8.02, 11.92, 19.59], [0.84, 15.56, 19.56], [5.9, 14.11, 19.55], [5.06, 11.19, 19.56], [-2.12, 14.84, 19.56], [2.94, 13.37, 19.55], [2.09, 10.48, 19.59], [-0.02, 12.63, 19.59], [2.53, 15.08, 20.85], [6.74, 10.69, 20.85], [-0.44, 14.36, 20.85], [4.62, 12.9, 20.85], [3.8, 9.98, 20.85], [5.47, 15.8, 20.85], [1.68, 12.22, 20.9], [9.73, 11.4, 20.9], [7.53, 13.6, 20.9], [5.65, 5.27, 23.28], [-4.49, 5.15, 23.07], [0.28, 0.52, 23.12], [-0.79, 2.68, 23.28], [-1.87, 5.09, 23.12], [-3.38, 7.3, 23.03], [1.64, 2.77, 23.07], [0.53, 4.94, 23.03], [-0.96, 7.4, 23.07], [4.1, 3.13, 23.12], [3.03, 5.29, 23.03], [1.48, 7.28, 23.03], [6.5, 2.99, 23.28], [-0.67, 11.84, 23.28], [-10.81, 11.72, 23.07], [-6.04, 7.09, 23.12], [-7.12, 9.25, 23.28], [-8.19, 11.66, 23.12], [-9.7, 13.86, 23.03], [-4.68, 9.33, 23.07], [-5.79, 11.51, 23.03], [-7.28, 13.97, 23.07], [-2.22, 9.7, 23.12], [-3.29, 11.86, 23.03], [-4.84, 13.85, 23.03], [0.18, 9.56, 23.28], [8.18, 14.03, 23.28], [-1.96, 13.91, 23.07], [2.81, 9.28, 23.12], [1.73, 11.44, 23.28], [0.66, 13.85, 23.12], [-0.85, 16.05, 23.03], [4.17, 11.52, 23.07], [3.06, 13.7, 23.03], [1.57, 16.16, 23.07], [6.62, 11.89, 23.12], [5.56, 14.05, 23.03], [4.01, 16.04, 23.03], [9.03, 11.75, 23.28], [5.92, 1.47, 13.36], [3.76, 3.66, 13.36], [-3.42, 7.31, 13.27], [1.67, 5.89, 13.32], [0.81, 2.93, 13.37], [2.51, 8.77, 13.41], [-1.22, 5.12, 13.34], [6.73, 4.38, 13.38], [4.61, 6.56, 13.3], [1.25, 7.55, 14.67], [5.46, 3.17, 14.65], [-1.72, 6.81, 14.63], [3.36, 5.37, 14.64], [2.52, 2.42, 14.64], [-4.63, 6.08, 14.63], [0.44, 4.64, 14.66], [-0.41, 1.68, 14.65], [-2.52, 3.91, 14.65], [-0.0, 6.33, 15.93], [4.21, 1.95, 15.92], [-2.95, 5.6, 15.92], [2.11, 4.14, 15.92], [1.27, 1.22, 15.92], [2.95, 7.06, 15.92], [-0.84, 3.41, 15.93], [7.15, 2.68, 15.94], [5.05, 4.87, 15.92], [5.89, 1.46, 18.29], [3.79, 3.64, 18.28], [-3.38, 7.3, 18.28], [1.68, 5.84, 18.28], [0.83, 2.91, 18.28], [8.84, 2.19, 18.29], [-1.27, 5.1, 18.29], [6.74, 4.38, 18.31], [4.63, 6.56, 18.28], [-0.45, 8.06, 13.41], [-2.57, 10.24, 13.35], [-9.67, 13.92, 13.27], [-4.64, 12.4, 13.39], [-5.52, 9.5, 13.34], [-3.8, 15.28, 13.35], [-7.57, 11.69, 13.32], [0.4, 10.94, 13.37], [-1.68, 13.09, 13.34], [-5.06, 14.11, 14.68], [-0.87, 9.76, 14.68], [-8.02, 13.39, 14.62], [-2.95, 11.92, 14.68], [-3.81, 8.99, 14.64], [-10.93, 12.67, 14.6], [-5.91, 11.19, 14.67], [-6.74, 8.26, 14.64], [-8.86, 10.48, 14.63], [-6.33, 12.89, 15.93], [-2.12, 8.51, 15.92], [-9.28, 12.17, 15.9], [-4.22, 10.7, 15.94], [-5.07, 7.78, 15.92], [-3.37, 13.63, 15.94], [-7.18, 9.98, 15.93], [0.84, 9.25, 15.94], [-1.26, 11.44, 15.94], [-0.43, 8.03, 18.28], [-2.53, 10.21, 18.29], [-9.7, 13.86, 18.28], [-4.64, 12.4, 18.28], [-5.49, 9.48, 18.28], [2.52, 8.76, 18.28], [-7.6, 11.67, 18.29], [0.42, 10.94, 18.32], [-1.69, 13.14, 18.29], [8.46, 10.23, 13.35], [6.31, 12.44, 13.35], [-0.85, 16.06, 13.25], [4.21, 14.59, 13.4], [3.34, 11.71, 13.36], [5.04, 17.48, 13.34], [1.3, 13.87, 13.34], [9.28, 13.14, 13.38], [7.17, 15.29, 13.35], [3.79, 16.3, 14.68], [8.0, 11.92, 14.65], [0.83, 15.58, 14.63], [5.9, 14.12, 14.68], [5.05, 11.19, 14.64], [-2.09, 14.84, 14.63], [2.95, 13.38, 14.69], [2.1, 10.48, 14.67], [0.01, 12.66, 14.65], [2.52, 15.09, 15.94], [6.74, 10.7, 15.91], [-0.42, 14.36, 15.92], [4.64, 12.89, 15.94], [3.8, 9.97, 15.92], [5.48, 15.82, 15.94], [1.68, 12.16, 15.94], [9.7, 11.44, 15.94], [7.59, 13.62, 15.94], [8.42, 10.22, 18.28], [6.32, 12.4, 18.29], [-0.85, 16.06, 18.28], [4.21, 14.59, 18.28], [3.36, 11.67, 18.29], [11.37, 10.95, 18.29], [1.25, 13.86, 18.29], [9.27, 13.14, 18.31], [7.16, 15.32, 18.29], [6.75, 4.36, 0.89], [-3.35, 4.43, 0.81], [-4.63, 6.57, 0.72], [0.47, 2.12, 0.81], [-0.8, 4.32, 0.76], [-2.11, 6.54, 0.72], [2.97, 2.17, 0.72], [1.74, 4.35, 0.68], [0.39, 6.51, 0.68], [5.42, 2.16, 0.81], [4.24, 4.42, 0.76], [2.94, 6.6, 0.69], [7.95, 2.16, 0.76], [-0.82, 1.42, 2.85], [-2.09, 3.64, 2.85], [-3.36, 5.83, 2.84], [1.72, 1.43, 2.82], [0.45, 3.63, 2.82], [-0.83, 5.81, 2.8], [4.22, 1.42, 2.83], [2.97, 3.62, 2.8], [1.7, 5.81, 2.78], [0.43, 7.98, 2.82], [5.48, 3.61, 2.85], [4.22, 5.82, 2.82], [2.96, 8.0, 2.8], [-2.08, 5.08, 4.89], [-3.34, 7.26, 4.89], [1.71, 2.89, 4.88], [0.45, 5.08, 4.89], [-0.8, 7.26, 4.89], [4.24, 2.89, 4.88], [2.97, 5.08, 4.9], [1.72, 7.25, 4.9], [6.77, 2.88, 4.89], [5.5, 5.07, 4.89], [-4.62, 5.07, 4.89], [0.44, 0.69, 4.88], [-0.82, 2.89, 4.88], [-0.8, 4.32, 6.96], [-2.05, 6.51, 6.93], [2.99, 2.17, 6.92], [1.73, 4.34, 6.99], [0.47, 6.51, 7.0], [5.53, 2.16, 6.94], [4.27, 4.36, 6.96], [2.99, 6.53, 7.0], [8.02, 2.14, 6.96], [6.79, 4.33, 6.95], [-3.34, 4.32, 6.93], [-4.62, 6.52, 6.93], [0.44, 2.15, 6.93], [0.51, 3.56, 9.05], [-0.8, 5.69, 9.05], [4.29, 1.38, 8.91], [3.08, 3.64, 9.01], [1.75, 5.82, 9.15], [0.5, 7.94, 9.1], [5.55, 3.59, 9.03], [4.26, 5.87, 9.14], [3.01, 8.08, 8.98], [-0.82, 1.42, 9.01], [-2.09, 3.56, 9.02], [-3.36, 5.76, 8.91], [1.74, 1.42, 8.9], [0.54, 4.84, 11.19], [-0.7, 6.88, 11.16], [4.54, 2.55, 11.13], [3.04, 5.03, 11.19], [6.97, 2.87, 11.18], [5.4, 4.84, 11.17], [-4.82, 5.4, 11.12], [0.54, 1.0, 11.07], [-0.9, 2.96, 11.15], [-2.4, 4.94, 11.08], [-3.18, 7.22, 10.8], [0.42, 10.93, 0.88], [-9.67, 11.0, 0.82], [-10.95, 13.13, 0.72], [-5.85, 8.69, 0.81], [-7.12, 10.88, 0.76], [-8.43, 13.11, 0.72], [-3.35, 8.74, 0.72], [-4.58, 10.92, 0.68], [-5.93, 13.08, 0.68], [-0.9, 8.72, 0.81], [-2.08, 10.99, 0.76], [-3.38, 13.17, 0.68], [1.63, 8.73, 0.76], [-7.14, 7.99, 2.85], [-8.41, 10.2, 2.86], [-9.68, 12.4, 2.83], [-4.61, 8.0, 2.84], [-5.86, 10.2, 2.82], [-7.14, 12.38, 2.81], [-2.1, 7.99, 2.84], [-3.35, 10.19, 2.81], [-4.62, 12.38, 2.78], [-5.88, 14.55, 2.82], [-0.84, 10.18, 2.85], [-2.1, 12.39, 2.82], [-3.36, 14.57, 2.8], [-8.39, 11.64, 4.89], [-9.65, 13.84, 4.88], [-4.61, 9.46, 4.9], [-5.86, 11.64, 4.9], [-7.12, 13.83, 4.88], [-2.08, 9.45, 4.89], [-3.35, 11.63, 4.9], [-4.6, 13.82, 4.89], [0.46, 9.45, 4.89], [-0.82, 11.63, 4.89], [-10.93, 11.63, 4.89], [-5.87, 7.26, 4.89], [-7.13, 9.46, 4.9], [-7.11, 10.88, 6.97], [-8.36, 13.09, 6.91], [-3.31, 8.72, 6.94], [-4.58, 10.89, 7.01], [-5.85, 13.08, 6.99], [-0.77, 8.72, 6.93], [-2.05, 10.9, 6.98], [-3.33, 13.08, 6.99], [1.72, 8.71, 6.96], [0.47, 10.89, 6.96], [-9.65, 10.88, 6.92], [-10.91, 13.11, 6.9], [-5.86, 8.71, 6.96], [-5.79, 10.11, 9.11], [-7.13, 12.24, 9.04], [-1.95, 7.95, 8.92], [-3.21, 10.18, 9.06], [-4.59, 12.35, 9.1], [-5.93, 14.51, 9.09], [-0.73, 10.13, 9.05], [-2.06, 12.38, 9.08], [-3.42, 14.59, 9.01], [-7.12, 8.01, 9.04], [-8.41, 10.13, 9.03], [-9.65, 12.32, 8.86], [-4.54, 8.0, 8.95], [-4.13, 9.48, 11.17], [-5.76, 11.46, 11.2], [-7.31, 13.38, 11.15], [-1.67, 9.14, 11.16], [-3.26, 11.76, 11.21], [-4.79, 13.82, 11.19], [0.79, 9.16, 11.24], [-0.89, 11.44, 11.16], [-12.03, 11.77, 11.24], [-5.72, 7.67, 11.1], [-7.24, 9.59, 11.16], [-8.95, 11.45, 11.11], [-9.74, 13.66, 10.79], [9.27, 13.12, 0.88], [-0.82, 13.18, 0.81], [-2.1, 15.32, 0.72], [3.0, 10.88, 0.81], [1.73, 13.07, 0.76], [0.42, 15.3, 0.72], [5.5, 10.92, 0.72], [4.27, 13.11, 0.68], [2.92, 15.27, 0.68], [7.95, 10.92, 0.81], [6.77, 13.18, 0.76], [5.47, 15.36, 0.69], [10.48, 10.92, 0.76], [1.71, 10.18, 2.85], [0.44, 12.39, 2.85], [-0.83, 14.59, 2.83], [4.25, 10.19, 2.83], [2.98, 12.39, 2.82], [1.7, 14.57, 2.8], [6.75, 10.18, 2.83], [5.5, 12.38, 2.8], [4.23, 14.57, 2.78], [2.96, 16.74, 2.82], [8.01, 12.37, 2.85], [6.74, 14.58, 2.82], [5.49, 16.76, 2.8], [0.45, 13.83, 4.88], [-0.82, 16.02, 4.88], [4.24, 11.65, 4.89], [2.98, 13.84, 4.89], [1.72, 16.02, 4.88], [6.77, 11.65, 4.89], [5.5, 13.83, 4.89], [4.24, 16.01, 4.89], [9.3, 11.64, 4.89], [8.03, 13.83, 4.89], [-2.08, 13.82, 4.88], [2.98, 9.45, 4.88], [1.72, 11.65, 4.89], [1.73, 13.08, 6.96], [0.46, 15.27, 6.91], [5.53, 10.93, 6.93], [4.25, 13.1, 7.0], [2.98, 15.28, 6.99], [8.05, 10.91, 6.95], [6.78, 13.11, 6.97], [5.5, 15.28, 6.99], [10.55, 10.9, 6.95], [9.3, 13.09, 6.95], [-0.8, 13.06, 6.91], [-2.1, 15.27, 6.9], [2.97, 10.91, 6.95], [3.03, 12.33, 9.09], [1.69, 14.45, 9.03], [6.8, 10.13, 8.95], [5.6, 12.41, 9.04], [4.24, 14.55, 9.1], [2.94, 16.72, 9.09], [8.06, 12.34, 9.04], [6.78, 14.61, 9.09], [5.44, 16.8, 9.03], [1.74, 10.17, 9.07], [0.45, 12.31, 9.02], [-0.85, 14.48, 8.87], [4.28, 10.24, 8.92], [4.66, 11.69, 11.15], [3.06, 13.64, 11.21], [1.64, 15.61, 11.14], [7.05, 11.3, 11.12], [5.58, 13.98, 11.2], [4.12, 16.02, 11.19], [9.44, 11.63, 11.17], [7.94, 13.68, 11.16], [-2.35, 14.08, 11.1], [3.14, 9.84, 11.15], [1.63, 11.69, 11.16], [0.09, 13.64, 11.09], [-0.76, 15.89, 10.76], [2.1, 2.82, 11.07]]}, "run_times": ["search for forms and paths on the learned potential PET-MAD, 8 runs (107 to 435 atoms): 3 to 2,328 s each on 8 vCPUs (AMD EPYC, Intel Xeon).", "search for forms and paths on the learned potential PET-MAD, 2 runs (434 to 436 atoms): 4,602 to 21,417 s each on 60 vCPUs (AMD EPYC, Intel Xeon).", "force constants on the learned potential PET-MAD, from which DFT's optimiser starts, 31 runs (434 to 435 atoms): 64 to 231 s each on 32 vCPUs (AMD EPYC, Intel Xeon).", "r²SCAN relaxations of forms, paths and saddles in the DFT code, 32 runs (434 to 435 atoms): 59 to 315 s each on one H100.", "search for forms and paths on the learned potential PET-MAD, 9 runs (434 to 435 atoms): 2 to 255 s each on 32 vCPUs (AMD EPYC, Intel Xeon).", "r²SCAN single point, with a search for lower electronic states, in the DFT code, 22 runs (107 to 435 atoms): 36 to 349 s each on one H100.", "PBEsol stresses of the perfect crystal, for its lattice, in the DFT code (1 atoms): 4 s on 16 vCPUs (AMD EPYC).", "PBEsol single point, with a search for lower electronic states, in the DFT code, 12 runs (107 to 435 atoms): 22 to 91 s each on one H100.", "RPBE stresses of the perfect crystal, for its lattice, in the DFT code (1 atoms): 5 s on 16 vCPUs (AMD EPYC).", "RPBE single point, with a search for lower electronic states, in the DFT code, 12 runs (107 to 435 atoms): 24 to 122 s each on one H100.", "r²SCAN relaxations of forms, paths and saddles in the DFT code, 11 runs (107 to 108 atoms): 97 to 584 s each on 8 vCPUs (AMD EPYC, AMD EPYC 9755).", "r²SCAN single point, with a search for lower electronic states, in the DFT code (108 atoms): 789 s on 16 vCPUs (AMD EPYC 9755)."]}